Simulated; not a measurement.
{"title": "The residual resistivity of Ta (bcc) with Ga on sites of Ta, 12.0 for each 100 of all its sites", "composition, at.%": {"Ta": 88.0, "Ga": 12.0}, "the perfect crystal": "Ta (bcc), Im-3m (229)", "series": ["The residual resistivity of Ta (bcc) with Ga on sites of Ta", "The residual resistivity of Ta (bcc) with defects, about 12 for each 100 of all the crystal's sites", "The residual resistivity of metals with Ga on sites of the host, about 12 for each 100 of all the crystal's sites"], "method": "The Kubo–Greenwood formula, summed by our own script on the levels and velocities of plane-wave PAW DFT in VASP 6.6.1, in r²SCAN, PBEsol and LDA, all on structures that PBEsol relaxed at 400 eV on 2×2×2 k-points. Each method has one self-consistent run on each cell, on 8 other inequivalent k-points, at 400 eV, with a Gaussian smearing of 0.1 eV and the PBE PAW datasets Ga and Ta. The runs have no spin, and no moments were tried. A periodic cell conducts perfectly by itself, so each one's conductivity, as a mean over directions, was summed with an added scattering rate η of 0.1 to 0.5 eV (a Lorentzian's half width), and fitted to 1/(ρ + aη) + cη. The result is the cells' mean ρ, and the extrapolation is our own. The atoms are at rest, so it leaves out phonons, as well as grain boundaries, surfaces, spin–orbit coupling and localisation beyond the cell.", "structures found by": "Three supercells of different shapes each had 200 Ta sites. In each, 24 random Ta atoms were replaced by Ga. Each cell was shaken and relaxed on the learned potential PET-MAD, and PBEsol then relaxed its atoms and its cell. The disorder is frozen in, and wasn't annealed. We didn't calculate whether the crystal would hold so much, or would hold it in this form, so a real film may instead have other defects, clusters or a second phase.", "our tests": "We compared about 680 of our results with about 3 defects for each 100 sites, in PBEsol, with the dilute limit by another method and program, which they needn't match exactly. In hosts with ample carriers, about 530 defects with no spin gave a median of 0.99 times that limit, with four fifths between 0.78 and 1.22 times, and all between 0.3 and 2.5. Another 70 weak scatterers, whose limit is under 5 µΩ·cm, gave 0.8 to 2.3 times, and 34 that were run with spin 0.2 to 1.9. In semimetals and other hosts with few carriers, 46 gave 0.1 to 3.3 times. That leaves out the cases that we call unresolved and ten whose guests lay in another place, and no larger amount was compared. The functionals share these errors, so their spread is no bound on them.", "lab check": "This method narrowly passed its lab check on crystals. r²SCAN (or PBEsol, for three with moments) was off by a factor of 1.32 on average, where our limit for passing is 1.35, against the measured residual resistivities of 21 crystals with 2 to 26% of vacancies or solutes. It gave 0.6 to 1.3 times the measured value, but 3.5 times for one nitride whose perfect crystal is unstable. It put in the right order all ten pairs that differ only in amount, and whose measured values differ by over 20%. None had interstitials or exchanged atoms, and none was of NiAl, TiN, Ru, Mo, Rh or Ir.", "results": {"r²SCAN": {"the residual resistivity, in µΩ·cm": 65.1, "the same from each cell alone, µΩ·cm": [70.1, 66.8, 58.4], "the same from η of 0.2 to 0.6 eV, µΩ·cm": 65.6, "the same for the perfect crystal, which should give zero, µΩ·cm": 0.0, "states at the Fermi level, per eV and atom": 0.94, "the perfect crystal's states there": 1.2}, "PBEsol": {"the residual resistivity, in µΩ·cm": 61.9, "the same from each cell alone, µΩ·cm": [67.2, 62.6, 55.8], "the same from η of 0.2 to 0.6 eV, µΩ·cm": 62.5, "the same for the perfect crystal, which should give zero, µΩ·cm": 0.0, "states at the Fermi level, per eV and atom": 1.0, "the perfect crystal's states there": 1.3}, "LDA": {"the residual resistivity, in µΩ·cm": 60.3, "the same from each cell alone, µΩ·cm": [65.5, 60.9, 54.4], "the same from η of 0.2 to 0.6 eV, µΩ·cm": 60.9, "the same for the perfect crystal, which should give zero, µΩ·cm": 0.0, "states at the Fermi level, per eV and atom": 0.99, "the perfect crystal's states there": 1.3}}, "the methods' range, as % of their mean": 8, "the resistivity over the number of defects for each 100 of all the sites, µΩ·cm": {"r²SCAN": 5.4, "PBEsol": 5.2, "LDA": 5.0}, "each element's rough share of the states at the Fermi level within the atoms' spheres, in r²SCAN, %": {"Ta": 98, "Ga": 2}, "the relaxed cells, in PBEsol": {"density, g/cm³": 16.1, "the perfect crystal's density, g/cm³": 17.1, "swelling over the perfect crystal with as many sites, % by volume (unsure by 0.5 points or more)": -1.6, "the largest principal strain of any cell against the perfect crystal, at equal volumes, % (unsure by up to 2 points)": 0.7, "rms move of the atoms from their sites, Å": 0.08, "shortest and typical distance from an atom of the first element to the nearest of the second, Å": {"Ga–Ga": [2.73, 3.22], "Ga–Ta": [2.69, 2.77], "Ta–Ta": [2.72, 2.78]}}, "the first cell": {"vectors, Å": [[-3.239, -6.489, -13.11], [3.245, -13.0, 6.565], [-14.571, -1.622, 4.914]], "atoms, Å": [["Ga", -1.44, -14.67, -8.19], ["Ga", -12.91, -12.96, -6.41], ["Ga", -12.92, -19.52, 0.21], ["Ga", -9.73, -16.24, -3.1], ["Ga", -14.48, -14.59, -1.76], ["Ga", -9.77, -9.78, -6.63], ["Ga", -1.69, -8.15, -8.22], ["Ga", 0.01, -13.01, -3.25], ["Ga", -6.43, -16.27, 3.27], ["Ga", -0.02, -12.97, 0.17], ["Ga", -14.64, -8.04, -1.7], ["Ga", -13.0, -9.75, -0.18], ["Ga", -3.23, -6.58, -3.44], ["Ga", -3.25, -12.97, 3.35], ["Ga", -12.91, -9.73, 3.46], ["Ga", -11.25, -11.43, 5.05], ["Ga", -3.27, -6.55, 0.16], ["Ga", -6.5, -13.13, 6.55], ["Ga", -9.93, -6.48, 3.07], ["Ga", -6.35, -6.49, 3.24], ["Ga", -1.58, -1.52, -1.61], ["Ga", -9.61, -12.95, 9.63], ["Ga", -6.54, -9.52, 6.34], ["Ga", -1.75, -8.12, 4.9], ["Ta", -9.78, -19.47, -3.3], ["Ta", -8.2, -17.8, -4.96], ["Ta", -6.51, -16.24, -6.52], ["Ta", -6.52, -19.48, -3.27], ["Ta", -4.92, -17.84, -4.92], ["Ta", -3.18, -16.17, -6.58], ["Ta", -1.59, -17.81, -4.91], ["Ta", -14.54, -14.63, -4.92], ["Ta", -14.45, -17.98, -1.65], ["Ta", -12.89, -16.29, -3.32], ["Ta", -11.24, -14.62, -4.88], ["Ta", -9.75, -12.99, -6.61], ["Ta", -8.06, -11.37, -8.18], ["Ta", -6.47, -9.72, -9.85], ["Ta", -4.84, -8.09, -11.49], ["Ta", -11.43, -17.93, -1.62], ["Ta", -8.16, -14.64, -4.92], ["Ta", -6.48, -12.98, -6.52], ["Ta", -4.86, -11.41, -8.22], ["Ta", -3.26, -9.77, -9.88], ["Ta", -8.12, -17.92, -1.6], ["Ta", -6.5, -16.23, -3.28], ["Ta", -4.85, -14.62, -4.91], ["Ta", -3.21, -13.05, -6.62], ["Ta", -1.62, -11.4, -8.24], ["Ta", -4.88, -17.88, -1.64], ["Ta", -3.22, -16.22, -3.3], ["Ta", -1.51, -14.57, -4.97], ["Ta", -0.03, -16.17, -3.25], ["Ta", -16.2, -9.7, -6.53], ["Ta", -14.63, -8.09, -8.2], ["Ta", -14.56, -11.31, -4.89], ["Ta", -12.94, -9.79, -6.55], ["Ta", -11.41, -8.13, -8.24], ["Ta", -12.94, -12.98, -3.31], ["Ta", -11.28, -11.36, -4.89], ["Ta", -8.12, -8.12, -8.22], ["Ta", -6.47, -6.46, -9.86], ["Ta", -12.99, -16.22, -0.02], ["Ta", -11.41, -14.59, -1.6], ["Ta", -9.71, -13.01, -3.25], ["Ta", -8.1, -11.38, -4.91], ["Ta", -6.45, -9.77, -6.55], ["Ta", -4.85, -8.13, -8.18], ["Ta", -3.28, -6.5, -9.82], ["Ta", -11.32, -17.83, 1.67], ["Ta", -9.77, -16.23, 0.0], ["Ta", -8.06, -14.59, -1.56], ["Ta", -6.45, -12.99, -3.25], ["Ta", -4.82, -11.39, -4.89], ["Ta", -3.19, -9.81, -6.55], ["Ta", -8.13, -17.89, 1.6], ["Ta", -6.48, -16.24, 0.01], ["Ta", -4.82, -14.6, -1.61], ["Ta", -3.16, -12.99, -3.3], ["Ta", -1.53, -11.41, -4.94], ["Ta", -3.24, -16.23, 0.0], ["Ta", -1.59, -14.56, -1.58], ["Ta", 0.0, -16.23, 0.04], ["Ta", -14.52, -8.18, -4.88], ["Ta", -13.01, -6.5, -6.55], ["Ta", -14.58, -11.44, -1.7], ["Ta", -12.94, -9.74, -3.24], ["Ta", -11.36, -8.13, -4.91], ["Ta", -9.73, -6.52, -6.57], ["Ta", -12.98, -12.98, 0.03], ["Ta", -11.35, -11.38, -1.68], ["Ta", -9.69, -9.73, -3.26], ["Ta", -8.09, -8.1, -4.92], ["Ta", -6.47, -6.51, -6.59], ["Ta", -4.85, -4.83, -8.19], ["Ta", -12.99, -16.19, 3.33], ["Ta", -11.38, -14.59, 1.65], ["Ta", -9.76, -12.98, 0.02], ["Ta", -8.09, -11.38, -1.63], ["Ta", -6.45, -9.75, -3.27], ["Ta", -4.87, -8.18, -4.96], ["Ta", -3.23, -6.5, -6.55], ["Ta", -9.75, -16.25, 3.28], ["Ta", -8.09, -14.62, 1.64], ["Ta", -6.47, -12.96, 0.03], ["Ta", -4.79, -11.34, -1.63], ["Ta", -3.17, -9.73, -3.3], ["Ta", -1.55, -8.19, -4.99], ["Ta", -4.81, -14.6, 1.64], ["Ta", -3.17, -12.98, 0.03], ["Ta", -1.54, -11.34, -1.61], ["Ta", -14.5, -11.25, 1.65], ["Ta", -1.64, -14.66, 1.72], ["Ta", 1.63, -14.65, 1.68], ["Ta", -16.23, -6.44, -3.32], ["Ta", -12.95, -6.49, -3.28], ["Ta", -11.3, -8.09, -1.66], ["Ta", -9.72, -6.48, -3.3], ["Ta", -8.06, -4.9, -4.94], ["Ta", -12.96, -13.01, 3.33], ["Ta", -11.41, -11.32, 1.65], ["Ta", -9.73, -9.75, 0.02], ["Ta", -8.06, -8.1, -1.62], ["Ta", -6.43, -6.52, -3.29], ["Ta", -4.88, -4.84, -4.92], ["Ta", -11.34, -14.57, 4.97], ["Ta", -9.78, -12.99, 3.27], ["Ta", -8.13, -11.35, 1.69], ["Ta", -6.48, -9.75, 0.0], ["Ta", -4.8, -8.1, -1.63], ["Ta", -1.62, -4.86, -4.91], ["Ta", -9.76, -16.25, 6.54], ["Ta", -8.11, -14.65, 4.88], ["Ta", -6.46, -13.05, 3.32], ["Ta", -4.88, -11.37, 1.68], ["Ta", -3.2, -9.75, 0.03], ["Ta", -1.64, -8.11, -1.61], ["Ta", -4.82, -14.66, 4.94], ["Ta", -1.62, -11.32, 1.71], ["Ta", 0.01, -9.75, 0.07], ["Ta", -1.59, -14.64, 4.95], ["Ta", -0.01, -12.94, 3.31], ["Ta", 1.62, -11.34, 1.7], ["Ta", -14.6, -4.88, -1.65], ["Ta", -14.55, -8.15, 1.63], ["Ta", -12.98, -6.51, -0.01], ["Ta", -11.34, -4.9, -1.63], ["Ta", -11.46, -8.24, 1.6], ["Ta", -9.75, -6.51, 0.02], ["Ta", -8.04, -4.87, -1.6], ["Ta", -6.47, -3.26, -3.27], ["Ta", -9.78, -9.73, 3.29], ["Ta", -8.11, -8.1, 1.66], ["Ta", -6.43, -6.51, 0.05], ["Ta", -4.79, -4.94, -1.64], ["Ta", -3.22, -3.24, -3.24], ["Ta", -11.32, -14.6, 8.18], ["Ta", -9.59, -13.02, 6.6], ["Ta", -8.07, -11.38, 4.91], ["Ta", -6.51, -9.7, 3.34], ["Ta", -4.86, -8.23, 1.66], ["Ta", -1.65, -5.05, -1.63], ["Ta", -8.07, -14.72, 8.19], ["Ta", -4.93, -11.38, 5.0], ["Ta", -3.28, -9.78, 3.3], ["Ta", -1.58, -8.17, 1.69], ["Ta", 0.04, -6.49, 0.08], ["Ta", -3.26, -12.98, 6.57], ["Ta", -1.62, -11.34, 4.97], ["Ta", 0.02, -9.72, 3.35], ["Ta", 0.04, -12.92, 6.6], ["Ta", 1.68, -11.34, 4.9], ["Ta", -14.6, -4.92, 1.68], ["Ta", -12.97, -6.52, 3.27], ["Ta", -11.42, -4.82, 1.56], ["Ta", -9.72, -3.26, -0.03], ["Ta", -12.92, -9.74, 6.54], ["Ta", -11.28, -8.01, 4.95], ["Ta", -8.08, -4.89, 1.65], ["Ta", -6.44, -3.25, 0.0], ["Ta", -11.23, -11.34, 8.11], ["Ta", -9.64, -9.64, 6.53], ["Ta", -8.23, -7.94, 4.77], ["Ta", -4.86, -4.79, 1.63], ["Ta", -3.19, -3.24, -0.02], ["Ta", -7.93, -11.24, 8.08], ["Ta", -4.77, -8.08, 4.88], ["Ta", -3.28, -6.47, 3.21], ["Ta", -1.63, -4.88, 1.63], ["Ta", 0.01, -3.25, 0.0], ["Ta", 0.04, -6.55, 3.34], ["Ta", -13.0, -3.23, 3.27], ["Ta", -12.93, -6.5, 6.57], ["Ta", -11.35, -4.86, 4.93], ["Ta", -9.75, -3.29, 3.26], ["Ta", -8.1, -1.67, 1.66], ["Ta", -8.2, -5.0, 4.82], ["Ta", -6.5, -3.28, 3.31], ["Ta", -4.88, -1.61, 1.64], ["Ta", -14.49, -20.99, -1.6]]}, "run_times": ["relaxations with the learned potential PET-MAD, and not DFT, 4 runs (200 atoms): 23 to 104 s each on 4 vCPUs (AMD EPYC, Intel Xeon).", "PBEsol relaxation, in VASP, 5 runs (200 atoms): 259 to 5,280 s each on 32 vCPUs (AMD EPYC, Intel Xeon).", "r²SCAN single point with optical matrix elements, in VASP, 6 runs (200 atoms): 3,529 to 5,094 s each on 32 vCPUs (AMD EPYC, Intel Xeon).", "PBEsol single point with optical matrix elements, in VASP, 6 runs (200 atoms): 925 to 2,464 s each on 32 vCPUs (AMD EPYC, Intel Xeon).", "LDA single point with optical matrix elements, in VASP, 6 runs (200 atoms): 983 to 2,643 s each on 32 vCPUs (AMD EPYC, Intel Xeon)."]}